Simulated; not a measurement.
{"formula": "Ca5Ga2Sb6", "space_group": "Pbam", "property": "band gap under pressure", "method": {"name": "r²SCAN+rVV10, from cells of slightly less and more volume with the shape and atoms relaxed, at 0 K", "program": "dft", "known_error": "In our tests of r²SCAN on nine mostly stiff crystals without moments, the gap's dE/d ln V was on average 1.0 eV from the measured one and its dE/dP 7 meV per GPa, though a soft crystal's error per GPa can be many times that."}, "notes": ["The remaining notes are on the crystal's structure and ground state.", "The ground state's band edges weren't searched for again with spin–orbit coupling, so its gap with that may be too wide. The ground state's two gaps alone don't show whether spin–orbit coupling has inverted the bands."], "caution": "Some of these results are doubtful; see the notes after them.", "values": {"gap_slope_with_pressure_meV_per_GPa": -7.9, "gap_slope_with_log_volume_eV": 0.35, "least_direct_gap_slope_with_log_volume_eV": 0.47, "hydrostatic_bulk_modulus_GPa": 43.7}, "measured": ["Measured: bulk modulus 40.9 GPa (speed of sound)."], "structure": {"cell": {"a": 12.056, "b": 13.959, "c": 4.439}, "sites": [["Ca", "2a", 0, 0, 0], ["Ca", "4g", 0.0914, 0.2475, 0], ["Ca", "4g", 0.1726, 0.516, 0], ["Ga", "4h", 0.1704, 0.7113, 0.5], ["Sb", "4g", 0.1624, 0.8219, 0], ["Sb", "4h", 0.0242, 0.4002, 0.5], ["Sb", "4h", 0.1553, 0.0922, 0.5]], "relaxed_in": "r²SCAN+rVV10", "starting_structure": "a calculated one from the Materials Project"}, "ground_state": {"method": "r²SCAN+rVV10", "program": "dft", "energy_above_hull_meV_per_atom": 0, "band_gap_eV": 0.11, "band_gap_with_spin_orbit_eV": 0.07, "magnetic_order": "none"}, "notes_on_the_results": {"notes": ["With 1% less and more volume (steps of 0.01 in ln V), and the shape and atoms relaxed, the pressure changes by +0.45 and −0.43 GPa, which is a bulk modulus of 43.7 GPa. Each 1% of volume changes a by 0.36%, b by 0.37% and c by 0.27%.", "The r²SCAN+rVV10 gap changes by −4 meV when squeezed and by +3 meV when stretched, so dE/d ln V is 0.35 eV and dE/dP is −7.9 meV per GPa.", "The least direct gap changes by −5 meV when squeezed and by +4 meV when stretched, so its dE/d ln V is 0.47 eV and its dE/dP is −10.8 meV per GPa.", "A slope of under 1 eV in the volume is within the method's error, so even its sign is unsure.", "Spin–orbit coupling may invert the bands, and these values, which leave it out, could then be far off.", "The remaining notes are on the crystal's structure and ground state.", "In r²SCAN+rVV10, a gap as narrow as this crystal's is often half the real one, or less."]}, "run_times": {"this_property": ["r²SCAN+rVV10 relaxation in a fixed cell, 6 runs (26 atoms, 81 k-points): from 25 s (1 step) to 65 s (5 steps) on 16 vCPUs (AMD EPYC), summing to 4.7 min.", "r²SCAN+rVV10 single point with band energies, 3 runs (26 atoms, bands at 73 k-points): from 41 s (40 k-points) to 51 s (32 k-points) on 16 vCPUs (AMD EPYC), summing to 2.4 min.", "Together these used 1.9 vCPU-hours."]}}